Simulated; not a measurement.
{"formula": "SrCa3Pd2", "space_group": "C2/m", "property": "electric field gradients and quadrupole couplings", "method": {"name": "r²SCAN+rVV10", "program": "our DFT code", "known_error": "In our tests on 74 crystals, 83 quadrupole couplings of various elements lay typically 10% from the measured ones, and within 25% four times in five, though small ones can be far off."}, "notes": ["The gradients are for atoms at rest. Vzz is the tensor's principal value of largest size. A coupling is the size of eQVzz/h, for the isotope's tabulated quadrupole moment Q (Stone, IAEA, INDC(NDS)-0833, 2021). A site's number counts its element's sites in the structure's order."], "caution": "Some of these results are doubtful; see the notes after them.", "structure": {"cell": {"a": 17.139, "b": 4.345, "c": 12.169, "beta": 123.11}, "sites": [["Sr", "4i", 0.1519, 0, 0.2418], ["Ca", "4i", 0.1628, 0, 0.7523], ["Ca", "4i", 0.4046, 0, 0.0609], ["Ca", "4i", 0.4052, 0, 0.5474], ["Pd", "4i", 0.2298, 0, 0.0544], ["Pd", "4i", 0.2295, 0, 0.5554]], "relaxed_in": "r²SCAN+rVV10", "starting_structure": "a calculated one from the Alexandria database"}, "values": {"sites": {"Sr": {"Vzz_1e21_V_per_m2": -2.79, "asymmetry": 0.13, "isotope": "87Sr", "quadrupole_coupling_size_MHz": 20.6, "highest_NQR_line_MHz": 3.43}, "Ca1": {"Vzz_1e21_V_per_m2": -1.53, "asymmetry": 0.77, "Vzz_axis": "towards a neighbouring Pd", "isotope": "43Ca", "quadrupole_coupling_size_MHz": 1.51, "highest_NQR_line_MHz": 0.302}, "Ca2": {"Vzz_1e21_V_per_m2": 2.18, "asymmetry": 0.67, "Vzz_axis": "at 80° to its shortest bond (to Pd)", "isotope": "43Ca", "quadrupole_coupling_size_MHz": 2.15, "highest_NQR_line_MHz": 0.439}, "Ca3": {"Vzz_1e21_V_per_m2": 2.24, "asymmetry": 0.47, "Vzz_axis": "at 86° to its shortest bond (to Pd)", "isotope": "43Ca", "quadrupole_coupling_size_MHz": 2.21, "highest_NQR_line_MHz": 0.464}, "Pd1": {"Vzz_1e21_V_per_m2": 6.08, "asymmetry": 0.06, "isotope": "105Pd", "quadrupole_coupling_size_MHz": 97.0, "highest_NQR_line_MHz": 29.1}, "Pd2": {"Vzz_1e21_V_per_m2": 6.8, "asymmetry": 0.29, "isotope": "105Pd", "quadrupole_coupling_size_MHz": 109, "highest_NQR_line_MHz": 32.0}}}, "ground_state": {"method": "r²SCAN+rVV10", "program": "our DFT code", "energy_above_hull_meV_per_atom": 41, "magnetic_order": "none"}, "notes_on_the_results": {"notes": ["The gradient at Pd1 and Pd2 is what is left of large parts that cancel. In our repeats of gradients over 0.3 × 10²¹ V/m² that passed our other checks, our DFT code's and VASP's sizes differed by over a quarter at 3 of 36 sites of Pd and 12 of 55 of Pt.", "At Sr, Pd1 and Pd2, a coarser mesh of k-points may change the gradient by up to a quarter, or by 0.04 × 10²¹ V/m² where it is small."]}, "run_times": {"this_property": ["Our DFT code, r²SCAN+rVV10 single point with electric field gradients, 2 runs (12 atoms): 16 s (240 k-points) and 31 s (540 k-points) on 16 vCPUs (AMD EPYC)."]}}